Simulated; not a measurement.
{"subject": "A step of wet etching: the Ge–Ge bond of Ge(GeH₃)(SiH₃)(OH)–GeH₃, attacked in water by H₂O₂, as an oxidant, with 3 further water molecules", "context": "The cluster is a free molecule that stands for one site of SiGe, with no lattice to hold it. The etchant is met in peroxide baths. Clusters and etchants are crossed systematically, so this needn't be a workable etch, and one step's rate isn't a film's etch rate.", "cluster_smiles": "[OH][Ge:1]([SiH3])([GeH3])[GeH3:2]", "etchant_smiles": "[OH:3][OH:4]", "numbered_atoms": "1 is the centre, 2 leaves it, and 3 or an atom like it attacks, and parts from 4. Protons on N, O, S and halogens are free to move, so the names are of the starting forms.", "total_charge": 0, "method": {"search": "A learned potential (OrbMol-v2), with a correction for the solvent that we fitted to DFT, searched at random for the complexes, intermediates and saddles, with protons passing directly or by way of the other molecules. It kept only paths on which the named etchant breaks the named bond, though a water may bind the centre too, and which leave the cluster's other bonds whole. So an attack by another of the molecules, on another bond or on a capping group may be faster. Most of that search ran on a quicker network that we taught to copy the potential, which then refined the lowest. A further search sought only a 1,2-shift, in which the oxidant's O binds one end of the bond, and the other end moves on to it as the oxidant splits. All structures are closed shells, so no path by way of radicals, or of the solid's own electrons and holes, was searched.", "structures_and_vibrations": "B3LYP-D4 in PySCF, in a C-PCM continuum of water with SMD's radii (but at least 2 Å for metals), then converged the lowest candidates, followed each saddle downhill to both its ends by relaxations in short steps, and gave the vibrations, by differences of its forces. Its basis is def2-SVP on H to F, and def2-TZVP on heavier atoms without the main groups' f functions, with diffuse functions on N, chalcogens and halogens. Every structure, vibration and energy here is from DFT or beyond. ", "energies": "Final energies are single points by PySCF, in the def2-TZVPD basis with density fitting, in SMD's continuum of water at 25 °C, with SMD18's radii for Br and I and at least 2 Å for each metal. Elements past Kr have def2's scalar-relativistic core potentials, and there is no other relativity, no spin–orbit coupling and no counterpoise correction. The second continuum is C-PCM, with 1.2 times the van der Waals radii (1.32 Å for H, and at least 2.4 Å for metals) and no surface tensions. The values in a vacuum are on the same structures. There most ions with two or more negative charges don't bind their last electrons, which only the basis holds in. CCSD(T) is a composite estimate of its basis limit in a vacuum, with ωB97M-V's solvation energy added: Hartree–Fock in quadruple zeta, MP2's correlation extrapolated from triple and quadruple zeta (both by PySCF), and Psi4's DLPNO-CCSD(T) less its local MP2 in triple zeta, with its normal cut-offs, but for a tight one on pairs and looser ones on triples. The bases are jun-cc-pV(n+d)Z for H, B to F and Al to Cl, cc-pwCVnZ for the d block, and aug-cc-pwCVnZ less its highest diffuse shell for the heavier p block, with core potentials from Cu on. The d block's outer cores and the heavier p block's d shells are correlated, and other cores are frozen. On 14 small reactions of ours, the local approximation was 0.014 eV (0.6% of their mean size) from canonical CCSD(T) on average, and at most 0.04 eV (3%), and bound every complex a little too weakly.", "charges_and_bond_orders": "Charges, Wiberg's bond orders (both in intrinsic atomic orbitals) and frontier levels are ωB97M-V's in SMD. Atoms are numbered by their lines in that point's own structure, and angles are in degrees.", "free_energies": "A free energy adds to each method's energy the zero-point and thermal terms of a rigid rotor and harmonic oscillator, with Grimme's free-rotor entropy for soft modes, at 1 mol/L. Each state is the lowest arrangement that was found for it, with no symmetry number or entropy of conformers, so values are for one bond. Changes of conformer and of hydrogen bonds, the moves of protons away from an intermediate's centre or within the reactants' and products' complexes, and a metal's uptake of water are all taken to be fast.", "barriers_and_rates": "The barrier is the largest rise in free energy along the path, from the separate reactants, their complex, or any intermediate that is reached before that rise's top. B3LYP-D4, with estimated thermal terms, judges which minima off the path are so reached. But where such a minimum seemed deep enough to raise the barrier, and its way in lay within about 30 kJ/mol of that top, ωB97M-V at 25 °C settles it for all methods. Every method's barrier is along the path that is lowest by ωB97M-V, which needn't be its own lowest. Rates are Eyring's, with no tunnelling or recrossing. The continuum is that of pure water at 25 °C at every temperature, which is a rough stand-in for a hot or concentrated bath, and its own entropy is counted in the energy. Bringing molecules together costs a gas's entropy here, so a barrier from the separate reactants probably grows too fast with temperature, by roughly 15 kJ/mol in 100 K, and these rates give no reliable activation energy."}, "known_errors": "These calculations missed their check against measurements, in every method. On 31 measured rates of molecules in water, ωB97M-V's barriers are 13 kJ/mol (17%) off on average, which is over a hundredfold in rate. It orders 49 of 53 clearly different pairs of molecules' rates rightly, but its differences are about as far off as the measured ones are large. Against 19 etch rates of Si, Ge and their compounds, each taken as one site's barrier, it's 27 kJ/mol (30%) off, and orders only 16 of 21 clear pairs rightly, so it doesn't predict selectivities. Its 22 activation energies are 30 kJ/mol (51%) too low on average. No molecule tested an oxidation, fluoride's attack on Si, or any bond of Si or Ge but Si–O, and nothing tested HfO₂, ZrO₂, a low-k film or any III–V compound but AlN. For bonds of Ge, ωB97M-V rightly makes SiGe slower than Si in TMAH, but with a barrier 40 kJ/mol (46%) too high. That of Ge in H₂O₂ is 57 (83%) too high, which wrongly makes it slower than Si there, though it really etches far faster. In our oxidations by peroxides, ωB97M-V is on average 14 kJ/mol (about 12% of the barrier) above CCSD(T) at 100 highest saddles whose O–O is over 1.7 Å, by up to 49, but on average level with it at 292 shorter ones. So a barrier with a long O–O is probably too high, and its choice between two mechanisms with unlike O–O lengths is unreliable. The products' complex is the lowest oxidised form that was found, which may lie further steps beyond the last saddle. In our own tests, three new searches in place of the one, with an earlier and less thorough way of following them up, moved 102 barriers by 4 kJ/mol (6%) on average, 13 of them by over 10, and by at most 26. Converging and vibrating the structures again in a triple-zeta basis on every atom moved 21 smaller cases' barriers by 1.2 kJ/mol (1.4%) on average, and by at most 4. The forces leave out the grid's response. Adding it, on a finer grid, moved 34 structures' free energies by 0.3 kJ/mol on average (0.4% of a typical barrier), and by at most 3.", "separate_reactants": {"about": "The zero of every level is the cluster alone at 1 mol/L, and the etchant together with its waters at 1 mol/L, each in the continuum.", "cluster": {"centre": "Ge2", "centre's_charge": 0.42, "centre's_neighbours": [{"atoms": "Ge2–Ge5", "group": "GeH₃, which leaves", "length_ang": 2.449, "bond_order": 0.95, "charge": 0.26}, {"atoms": "Ge2–O1", "group": "OH", "length_ang": 1.852, "bond_order": 0.73, "charge": -0.89, "hydrogen_bonds_accepted": 0, "angle_from_the_leaving_atom": 108}, {"atoms": "Ge2–Si3", "group": "SiH₃", "length_ang": 2.396, "bond_order": 0.97, "charge": 0.44, "angle_from_the_leaving_atom": 114}, {"atoms": "Ge2–Ge4", "group": "GeH₃", "length_ang": 2.449, "bond_order": 0.95, "charge": 0.26, "angle_from_the_leaving_atom": 112}], "highest_filled_eV": -8.984, "lowest_empty_eV": 0.911}, "etchant_with_its_waters": {"molecules": "H₂O₂ + 3 H₂O", "highest_filled_eV": -10.452}}, "mechanism": "oxidation in one step", "lowest_path_found": [{"point": "the reactants' complex", "molecules": "Ge₃SiH₁₀O + H₂O₂ + 3 H₂O", "free_energy_at_25_C_kJ_per_mol": {"ωB97M-V": 19.9, "PBE0-D3(BJ)": 16.7, "r²SCAN-D4": 17.2, "LC-ωPBE-D3(BJ)": 18.8, "ωB97M-V in C-PCM": 27.6}, "energy_without_thermal_terms_by_ωB97M-V_kJ_per_mol": -39.4, "centre": "Ge2", "centre's_charge": 0.39, "centre's_neighbours": [{"atoms": "Ge2–Ge5", "group": "GeH₃, which leaves", "length_ang": 2.448, "bond_order": 0.96, "charge": 0.27}, {"atoms": "Ge2–O1", "group": "OH", "length_ang": 1.863, "bond_order": 0.7, "charge": -0.8, "hydrogen_bonds_accepted": 2, "angle_from_the_leaving_atom": 106}, {"atoms": "Ge2–Si3", "group": "SiH₃", "length_ang": 2.402, "bond_order": 0.96, "charge": 0.43, "angle_from_the_leaving_atom": 113}, {"atoms": "Ge2–Ge4", "group": "GeH₃", "length_ang": 2.443, "bond_order": 0.97, "charge": 0.28, "angle_from_the_leaving_atom": 112}]}, {"point": "saddle 1", "what": "Between the two ends of its descents, Ge2–O6 forms, Ge5–O6 forms, Ge2–Ge5 breaks and O6–O7 breaks.", "unstable_mode_per_cm": "494i", "that_mode_mostly_changes": ["O6–O7", "Ge5–O6", "Ge2–O6"], "free_energy_at_25_C_kJ_per_mol": {"ωB97M-V": 149.2, "PBE0-D3(BJ)": 141.4, "r²SCAN-D4": 108.9, "LC-ωPBE-D3(BJ)": 172.5, "ωB97M-V in C-PCM": 153.5}, "energy_without_thermal_terms_by_ωB97M-V_kJ_per_mol": 96.5, "centre": "Ge2", "centre's_charge": 0.52, "centre's_neighbours": [{"atoms": "Ge2–Ge5", "group": "GeH₃, which leaves", "length_ang": 2.543, "bond_order": 0.75, "charge": 0.27}, {"atoms": "Ge2–O1", "group": "OH", "length_ang": 1.929, "bond_order": 0.57, "charge": -0.94, "hydrogen_bonds_accepted": 0, "angle_from_the_leaving_atom": 90}, {"atoms": "Ge2–Si3", "group": "SiH₃", "length_ang": 2.393, "bond_order": 0.96, "charge": 0.42, "angle_from_the_leaving_atom": 116}, {"atoms": "Ge2–Ge4", "group": "GeH₃", "length_ang": 2.443, "bond_order": 0.95, "charge": 0.24, "angle_from_the_leaving_atom": 122}, {"atoms": "Ge2–O6", "group": "O(O)", "length_ang": 2.087, "bond_order": 0.38, "charge": -0.51, "hydrogen_bonds_accepted": 1, "angle_from_the_leaving_atom": 66}], "other_changing_bonds": [{"atoms": "Ge5–O6", "length_ang": 2.562, "bond_order": 0.18}, {"atoms": "O6–O7", "length_ang": 1.665, "bond_order": 0.72}]}, {"point": "the products' complex", "molecules": "Ge₃SiH₁₀O₂ + 4 H₂O", "free_energy_at_25_C_kJ_per_mol": {"ωB97M-V": -349.1, "PBE0-D3(BJ)": -335.8, "r²SCAN-D4": -346.1, "LC-ωPBE-D3(BJ)": -347.8, "ωB97M-V in C-PCM": -338.0}, "energy_without_thermal_terms_by_ωB97M-V_kJ_per_mol": -409.2, "centre": "Ge2", "centre's_charge": 0.86, "centre's_neighbours": [{"atoms": "Ge2–Ge5", "group": "GeH₃(O), which leaves", "length_ang": 3.268, "bond_order": 0, "charge": 0.8}, {"atoms": "Ge2–O1", "group": "OH", "length_ang": 1.819, "bond_order": 0.77, "charge": -0.84, "hydrogen_bonds_accepted": 1}, {"atoms": "Ge2–Si3", "group": "SiH₃", "length_ang": 2.402, "bond_order": 0.94, "charge": 0.43}, {"atoms": "Ge2–Ge4", "group": "GeH₃", "length_ang": 2.448, "bond_order": 0.93, "charge": 0.26}, {"atoms": "Ge2–O6", "group": "O(Ge)", "length_ang": 1.84, "bond_order": 0.69, "charge": -0.89, "hydrogen_bonds_accepted": 2}]}], "barrier": {"at_25_C_kJ_per_mol": {"ωB97M-V": 149.2, "PBE0-D3(BJ)": 141.4, "r²SCAN-D4": 108.9, "LC-ωPBE-D3(BJ)": 172.5, "ωB97M-V in C-PCM": 153.5}, "range_over_the_methods_kJ_per_mol": 63.6, "that_range_as_percent_of_ωB97M-V's_barrier": 43, "by_ωB97M-V_it_runs": "from the separate reactants to saddle 1", "its_parts_by_ωB97M-V_kJ_per_mol": {"energy_in_a_vacuum": 61.3, "the_continuum": 35.2, "zero_point_energy": 0.2, "thermal_enthalpy": 0.7, "minus_T_times_entropy": 51.9}, "the_same_rise_by_the_structures'_B3LYP-D4_kJ_per_mol": 137.5}, "rates": [{"celsius": 25, "barrier_by_ωB97M-V_kJ_per_mol": 149.2, "log10_of_the_rate_per_second_with_1_mol_per_L_of_etchant": {"ωB97M-V": -13.3, "PBE0-D3(BJ)": -12.0, "r²SCAN-D4": -6.3, "LC-ωPBE-D3(BJ)": -17.4, "ωB97M-V in C-PCM": -14.1}, "log10_of_the_dilute_rate_constant_from_the_separate_reactants_by_ωB97M-V_L_per_mol_s": -13.3}, {"celsius": 80, "barrier_by_ωB97M-V_kJ_per_mol": 159.3, "log10_of_the_rate_per_second_with_1_mol_per_L_of_etchant": {"ωB97M-V": -10.7, "PBE0-D3(BJ)": -9.5, "r²SCAN-D4": -4.7, "LC-ωPBE-D3(BJ)": -14.1, "ωB97M-V in C-PCM": -11.3}}], "another_path": {"mechanism": "oxidation in several steps", "points": ["the reactants' complex", {"point": "saddle 2", "what": "Between the two ends of its descents, Ge2–O7 forms, H22 moves from O7 to O10, H26 moves from O9 to O8 and H28 moves from O10 to O9.", "unstable_mode_per_cm": "401i", "that_mode_mostly_changes": ["O9–H26", "O8–H26"], "free_energy_at_25_C_kJ_per_mol": {"ωB97M-V": 107.9, "PBE0-D3(BJ)": 102.3, "r²SCAN-D4": 89.9, "LC-ωPBE-D3(BJ)": 109.1, "ωB97M-V in C-PCM": 117.0}, "energy_without_thermal_terms_by_ωB97M-V_kJ_per_mol": 57.1, "note": "By ωB97M-V, with the thermal terms, it lies under a neighbouring minimum, and so is no barrier from that side.", "centre": "Ge2", "centre's_charge": 0.42, "centre's_neighbours": [{"atoms": "Ge2–Ge5", "group": "GeH₃, which leaves", "length_ang": 2.436, "bond_order": 0.97, "charge": 0.28}, {"atoms": "Ge2–O1", "group": "OH", "length_ang": 1.919, "bond_order": 0.6, "charge": -0.94, "hydrogen_bonds_accepted": 0, "angle_from_the_leaving_atom": 95}, {"atoms": "Ge2–Si3", "group": "SiH₃", "length_ang": 2.395, "bond_order": 0.96, "charge": 0.43, "angle_from_the_leaving_atom": 119}, {"atoms": "Ge2–Ge4", "group": "GeH₃", "length_ang": 2.445, "bond_order": 0.95, "charge": 0.26, "angle_from_the_leaving_atom": 116}, {"atoms": "Ge2–O7", "group": "O(O)", "length_ang": 2.492, "bond_order": 0.17, "charge": -0.58, "hydrogen_bonds_accepted": 1, "angle_from_the_leaving_atom": 83}], "other_changing_bonds": [{"atoms": "O7–H22", "length_ang": 1.535, "bond_order": 0.2}, {"atoms": "O8–H26", "length_ang": 1.161, "bond_order": 0.47}, {"atoms": "O9–H26", "length_ang": 1.26, "bond_order": 0.37}, {"atoms": "O9–H28", "length_ang": 1.025, "bond_order": 0.66}, {"atoms": "O10–H22", "length_ang": 1.031, "bond_order": 0.66}, {"atoms": "O10–H28", "length_ang": 1.55, "bond_order": 0.18}]}, {"point": "intermediate 1", "what": "an adduct", "molecules": "Ge₃SiH₁₁O₃⁻ + H₃O⁺ + 2 H₂O", "free_energy_at_25_C_kJ_per_mol": {"ωB97M-V": 111.1, "PBE0-D3(BJ)": 110.6, "r²SCAN-D4": 99.2, "LC-ωPBE-D3(BJ)": 114.8, "ωB97M-V in C-PCM": 116.7}, "energy_without_thermal_terms_by_ωB97M-V_kJ_per_mol": 53.6, "centre": "Ge2", "centre's_charge": 0.43, "centre's_neighbours": [{"atoms": "Ge2–Ge5", "group": "GeH₃, which leaves", "length_ang": 2.444, "bond_order": 0.95, "charge": 0.25}, {"atoms": "Ge2–O1", "group": "OH", "length_ang": 1.915, "bond_order": 0.6, "charge": -0.94, "hydrogen_bonds_accepted": 0, "angle_from_the_leaving_atom": 102}, {"atoms": "Ge2–Si3", "group": "SiH₃", "length_ang": 2.388, "bond_order": 0.96, "charge": 0.42, "angle_from_the_leaving_atom": 116}, {"atoms": "Ge2–Ge4", "group": "GeH₃", "length_ang": 2.438, "bond_order": 0.97, "charge": 0.28, "angle_from_the_leaving_atom": 116}, {"atoms": "Ge2–O7", "group": "O(O)", "length_ang": 2.479, "bond_order": 0.17, "charge": -0.58, "hydrogen_bonds_accepted": 1, "angle_from_the_leaving_atom": 77}]}, {"point": "saddle 3", "what": "Between the two ends of its descents, Ge5–O7 forms, Ge2–Ge5 breaks, O6–O7 breaks and H23 moves from O8 to O6.", "unstable_mode_per_cm": "367i", "that_mode_mostly_changes": ["O6–O7", "Ge5–O7"], "free_energy_at_25_C_kJ_per_mol": {"ωB97M-V": 152.4, "PBE0-D3(BJ)": 134.5, "r²SCAN-D4": 104.0, "LC-ωPBE-D3(BJ)": 172.0, "ωB97M-V in C-PCM": 155.3}, "energy_without_thermal_terms_by_ωB97M-V_kJ_per_mol": 93.9, "centre": "Ge2", "centre's_charge": 0.62, "centre's_neighbours": [{"atoms": "Ge2–Ge5", "group": "GeH₃, which leaves", "length_ang": 2.621, "bond_order": 0.66, "charge": 0.13}, {"atoms": "Ge2–O1", "group": "OH", "length_ang": 1.947, "bond_order": 0.54, "charge": -0.87, "hydrogen_bonds_accepted": 1, "angle_from_the_leaving_atom": 156}, {"atoms": "Ge2–Si3", "group": "SiH₃", "length_ang": 2.406, "bond_order": 0.94, "charge": 0.39, "angle_from_the_leaving_atom": 99}, {"atoms": "Ge2–Ge4", "group": "GeH₃", "length_ang": 2.464, "bond_order": 0.91, "charge": 0.22, "angle_from_the_leaving_atom": 97}, {"atoms": "Ge2–O7", "group": "O(O)", "length_ang": 1.921, "bond_order": 0.56, "charge": -0.53, "hydrogen_bonds_accepted": 0, "angle_from_the_leaving_atom": 67}], "other_changing_bonds": [{"atoms": "Ge5–O7", "length_ang": 2.578, "bond_order": 0.17}, {"atoms": "O6–O7", "length_ang": 1.602, "bond_order": 0.83}, {"atoms": "O6–H23", "length_ang": 1.522, "bond_order": 0.19}, {"atoms": "O8–H23", "length_ang": 1.032, "bond_order": 0.64}]}, "the products' complex"], "barrier_at_25_C_kJ_per_mol": {"ωB97M-V": 152.4, "PBE0-D3(BJ)": 134.5, "r²SCAN-D4": 104.0, "LC-ωPBE-D3(BJ)": 172.0, "ωB97M-V in C-PCM": 155.3}}, "rival_saddles": [{"between_the_same_states_as": "saddle 1", "point": "saddle 4", "what": "Between the two ends of its descents, Ge2–O6 forms, Ge5–O6 forms, Ge2–Ge5 breaks, O6–O7 breaks, H11 moves from O1 to O8 and H23 moves from O8 to O7.", "unstable_mode_per_cm": "546i", "that_mode_mostly_changes": ["O6–O7", "Ge5–O6", "Ge2–O6"], "free_energy_at_25_C_kJ_per_mol": {"ωB97M-V": 161.9, "PBE0-D3(BJ)": 135.5, "r²SCAN-D4": 91.5, "LC-ωPBE-D3(BJ)": 191.1, "ωB97M-V in C-PCM": 158.3}, "energy_without_thermal_terms_by_ωB97M-V_kJ_per_mol": 106.2, "centre": "Ge2", "centre's_charge": 0.52, "centre's_neighbours": [{"atoms": "Ge2–Ge5", "group": "GeH₃(O), which leaves", "length_ang": 2.635, "bond_order": 0.63, "charge": 0.35}, {"atoms": "Ge2–O1", "group": "OH", "length_ang": 1.832, "bond_order": 0.75, "charge": -0.84, "hydrogen_bonds_accepted": 1, "angle_from_the_leaving_atom": 127}, {"atoms": "Ge2–Si3", "group": "SiH₃", "length_ang": 2.423, "bond_order": 0.91, "charge": 0.41, "angle_from_the_leaving_atom": 97}, {"atoms": "Ge2–Ge4", "group": "GeH₃", "length_ang": 2.444, "bond_order": 0.95, "charge": 0.28, "angle_from_the_leaving_atom": 108}, {"atoms": "Ge2–O6", "group": "OH(Ge)(O)", "length_ang": 2.345, "bond_order": 0.25, "charge": -0.44, "hydrogen_bonds_accepted": 0, "angle_from_the_leaving_atom": 56}], "other_changing_bonds": [{"atoms": "Ge5–O6", "length_ang": 2.371, "bond_order": 0.25}, {"atoms": "O6–O7", "length_ang": 1.772, "bond_order": 0.66}]}], "net_reaction": {"about": "That bond's reaction with the neutral reagent, between separate molecules in the continuum with no explicit water, each at 1 mol/L but for water, which is pure. The path's own products may differ from these, as by taking up water. Against eight measured equilibria, ωB97M-V's net reactions are 28 kJ/mol (109%) too favourable for the four in which HF replaces a borate's OH, and 6 (47%) off on average for the rest.", "smiles": "OO + [OH][Ge]([SiH3])([GeH3])[GeH3] >> O + [OH][Ge]([SiH3])([GeH3])[O][GeH3]", "free_energy_at_25_C_kJ_per_mol": {"ωB97M-V": -362.1, "PBE0-D3(BJ)": -344.4, "r²SCAN-D4": -355.4, "LC-ωPBE-D3(BJ)": -359.7, "CCSD(T)": -367.6, "ωB97M-V in C-PCM": -357.2}, "energy_without_thermal_terms_by_ωB97M-V_kJ_per_mol": -376.7}, "other_saddles_or_held_points": {"about": "These are the structures' own B3LYP-D4 energies, with no thermal terms, above the reactants' complex. None is on the paths above.", "list": [{"between": ["the products' complex", "a side reaction's product"], "is_a_saddle": true, "energy_kJ_per_mol": 103.2, "changing_bonds_ang": ["O–Ge 2.20", "Ge–Ge 2.60", "Ge–O 2.48", "O–O 1.74"]}, {"between": ["the products' complex", "an intermediate with the bond broken and nothing in its place"], "is_a_saddle": true, "energy_kJ_per_mol": 126.3, "changing_bonds_ang": ["Ge–O 2.64", "O–O 1.61"]}, {"between": ["the products' complex", "an intermediate with the bond broken and nothing in its place"], "is_a_saddle": true, "energy_kJ_per_mol": 151.9, "changing_bonds_ang": ["O–H 1.04", "Ge–O 2.62", "O–O 1.60", "O–H 1.48"]}]}, "starts_in_the_search": 14717, "doubts": ["Some of these results are doubtful; see the notes after them."], "series": ["Ge(OH)–GeH₃, with SiH₃ or GeH₃ on the centre, in which what changes is the number of GeH₃ groups on the centre", "Ge(GeH₃)(SiH₃)(OH)–GeH₃ with each etchant"], "structures_ang": {"the separate cluster": ["O 1.794 0.904 -0.881", "Ge 0.295 0.098 -0.149", "Si 0.774 -2.224 -0.500", "Ge 0.192 0.731 2.215", "Ge -1.657 0.904 -1.389", "H 1.744 1.869 -0.801", "H 2.038 -2.598 0.186", "H -0.338 -3.040 0.052", "H 0.911 -2.511 -1.952", "H 1.467 0.281 2.959", "H 0.060 2.263 2.347", "H -1.031 0.071 2.883", "H -1.790 2.432 -1.224", "H -2.940 0.237 -0.854", "H -1.519 0.582 -2.892"], "the reactants' complex": ["O -0.398 0.113 0.761", "Ge 0.827 0.793 -0.467", "Si -0.376 2.446 -1.728", "Ge 1.546 -1.166 -1.736", "Ge 2.659 1.740 0.853", "O -2.855 -0.303 -0.196", "O -2.526 -0.959 -1.439", "O -0.060 -2.517 1.310", "O -1.860 -3.402 -0.533", "O -0.496 1.717 2.975", "H -0.457 0.691 1.564", "H 0.571 3.180 -2.608", "H -1.429 1.821 -2.567", "H -1.013 3.411 -0.793", "H 0.352 -1.872 -2.405", "H 2.538 -0.714 -2.827", "H 2.258 -2.161 -0.798", "H 3.756 2.278 -0.088", "H 2.155 2.900 1.739", "H 3.267 0.653 1.761", "H -1.952 -0.103 0.186", "H -1.309 2.245 3.018", "H 0.838 -2.738 1.020", "H -1.201 -3.149 0.165", "H -2.579 -3.843 -0.055", "H -2.328 -1.893 -1.145", "H 0.214 2.373 2.876", "H -0.141 -1.540 1.157"], "saddle 1": ["O -1.669 -0.759 -3.002", "Ge -0.822 -0.562 -1.280", "Si -2.813 -0.866 0.012", "Ge 0.814 -2.372 -1.389", "Ge -0.211 1.843 -1.837", "O 0.150 0.437 0.274", "O 0.320 -0.202 1.802", "O -1.474 1.238 3.023", "O 2.894 0.529 -0.269", "O 2.749 0.448 2.428", "H -1.021 -0.668 -3.716", "H -3.425 0.456 0.318", "H -3.816 -1.687 -0.717", "H -2.505 -1.539 1.300", "H 0.206 -3.631 -2.047", "H 2.040 -1.947 -2.229", "H 1.321 -2.755 0.018", "H -1.566 2.587 -1.792", "H 0.231 1.738 -3.319", "H 0.831 2.714 -1.115", "H 1.250 0.105 2.096", "H -0.361 0.360 2.301", "H -2.191 0.674 3.355", "H -1.902 1.828 2.382", "H 3.165 -0.295 -0.701", "H 1.912 0.463 -0.185", "H 2.850 1.337 2.804", "H 3.041 0.524 1.484"], "the products' complex": ["O 0.094 -1.738 0.265", "Ge -0.486 -0.428 -0.856", "Si -2.881 -0.591 -0.779", "Ge 0.791 -0.528 -2.942", "Ge -0.068 2.807 -0.652", "O -0.010 1.109 0.035", "O 2.377 0.824 1.360", "O -0.904 -1.763 2.788", "O 2.835 -1.655 0.296", "O -1.103 1.040 2.626", "H 1.083 -1.807 0.260", "H -3.321 -1.771 -1.564", "H -3.312 -0.736 0.633", "H -3.465 0.642 -1.362", "H 2.294 -0.537 -2.607", "H 0.460 0.701 -3.808", "H 0.421 -1.813 -3.704", "H -0.246 3.704 0.579", "H 1.268 3.042 -1.372", "H -1.264 2.868 -1.614", "H 1.496 0.936 0.924", "H 2.181 0.774 2.307", "H -0.551 -1.807 1.862", "H -1.761 -2.214 2.751", "H 2.790 -0.751 0.697", "H 3.107 -1.504 -0.623", "H -0.733 1.125 1.721", "H -1.093 0.070 2.779"], "saddle 2": ["O 2.625 1.685 -2.447", "Ge 1.388 0.617 -1.441", "Si 0.395 -0.708 -3.171", "Ge 2.957 -0.469 0.087", "Ge 0.131 2.503 -0.547", "O -1.578 -0.660 -0.467", "O -0.186 -0.704 -0.031", "O -3.014 -1.789 1.330", "O -2.175 -0.827 3.386", "O -0.032 0.162 2.378", "H 3.295 1.123 -2.865", "H 1.253 -0.652 -4.387", "H -0.947 -0.193 -3.553", "H 0.257 -2.133 -2.773", "H 3.349 0.497 1.228", "H 2.417 -1.765 0.724", "H 4.251 -0.820 -0.685", "H 0.621 2.870 0.871", "H -1.380 2.184 -0.439", "H 0.273 3.752 -1.445", "H -1.792 0.292 -0.498", "H -0.107 -0.152 1.399", "H -2.835 -2.745 1.314", "H -2.444 -1.358 0.590", "H -2.778 -0.135 3.703", "H -2.645 -1.348 2.339", "H 0.024 1.129 2.339", "H -1.324 -0.357 3.060"], "intermediate 1": ["O -2.991 1.441 1.902", "Ge -1.820 0.593 0.645", "Si 0.270 0.548 1.800", "Ge -2.140 2.221 -1.141", "Ge -2.923 -1.566 0.330", "O 0.545 0.388 -1.685", "O -0.352 -0.543 -0.997", "O 2.800 -0.789 -1.339", "O 1.201 -2.517 -0.447", "O 4.207 0.356 0.509", "H -3.034 0.931 2.724", "H 0.702 -0.852 2.050", "H 0.171 1.227 3.124", "H 1.339 1.236 1.029", "H -3.460 2.994 -0.907", "H -2.228 1.537 -2.521", "H -1.001 3.262 -1.196", "H -4.004 -1.788 1.415", "H -1.929 -2.745 0.412", "H -3.623 -1.640 -1.046", "H 0.222 0.376 -2.602", "H 1.237 -2.633 0.515", "H 1.996 -0.191 -1.555", "H 3.355 -0.327 -0.619", "H 2.315 -1.605 -0.910", "H 0.501 -1.779 -0.611", "H 3.669 1.029 0.958", "H 4.976 0.838 0.162"], "saddle 3": ["O 0.844 1.860 -0.105", "Ge -0.753 0.769 -0.325", "Si -2.112 2.475 -1.341", "Ge -1.035 0.481 2.106", "Ge -2.144 -1.332 -1.048", "O 1.706 -0.013 -1.945", "O 0.205 -0.383 -1.528", "O 2.754 -1.188 0.054", "O 0.938 -2.846 0.897", "O 2.611 0.853 1.549", "H 1.370 1.815 -0.921", "H -1.690 2.652 -2.759", "H -1.976 3.788 -0.655", "H -3.549 2.090 -1.334", "H -0.570 1.722 2.903", "H -0.226 -0.728 2.632", "H -2.520 0.221 2.444", "H -1.602 -2.724 -0.603", "H -2.514 -1.501 -2.548", "H -3.517 -1.206 -0.313", "H 1.744 -0.452 -2.813", "H 0.191 -2.851 0.272", "H 2.394 -0.772 -0.819", "H 2.742 -0.403 0.737", "H 2.051 -1.854 0.370", "H 0.567 -2.448 1.703", "H 1.901 1.303 0.984", "H 2.191 0.672 2.405"], "saddle 4": ["O -0.572 -1.377 0.583", "Ge -0.568 -0.278 -0.883", "Si -2.957 -0.266 -1.286", "Ge 0.853 -1.220 -2.634", "Ge -0.246 2.338 -0.884", "O 1.283 0.799 0.073", "O 2.888 0.407 0.712", "O 1.964 -2.036 1.354", "O -1.722 -0.205 2.718", "O 0.563 1.281 2.579", "H 0.344 -1.639 0.859", "H -3.482 -1.658 -1.306", "H -3.636 0.493 -0.204", "H -3.244 0.384 -2.590", "H 0.741 -0.359 -3.907", "H 0.405 -2.659 -2.957", "H 2.318 -1.237 -2.158", "H -0.156 3.174 0.400", "H 0.814 2.742 -1.919", "H -1.652 2.587 -1.504", "H 0.967 0.972 1.024", "H 3.318 0.398 -0.160", "H 2.399 -1.178 1.100", "H 2.348 -2.702 0.765", "H -2.499 0.277 2.396", "H -1.377 -0.697 1.925", "H 1.198 0.856 3.176", "H -0.291 0.801 2.727"]}, "notes_on_the_results": {"doubts": ["By PBE0-D3(BJ) and r²SCAN-D4, saddle 4 is lower than saddle 1, so their own lowest path would cross that one."]}, "run_times": ["search by a learned potential (OrbMol-v2) plus a model of solvation, 3 runs (28 atoms): 300 to 984 s each on 32 vCPUs (AMD EPYC).", "convergence of saddles, with the descents to their ends, by B3LYP-D4 in C-PCM water, in PySCF, 7 runs (28 atoms): 867 to 2,808 s each on 16 vCPUs (AMD EPYC, Intel Xeon).", "relaxation of the lowest candidates by B3LYP-D4 in C-PCM water, in PySCF, 4 runs (28 atoms): 103 to 929 s each on 16 vCPUs (AMD EPYC).", "vibrations by B3LYP-D4 in C-PCM water, in PySCF, 7 runs (28 atoms): 581 to 1,024 s each on 32 vCPUs (AMD EPYC, Intel Xeon).", "def2-TZVPD single points in PySCF, in four functionals in SMD water, and in ωB97M-V also in C-PCM and a vacuum, 9 runs (28 atoms): 688 to 1,196 s each on 8 vCPUs (AMD EPYC, Intel Xeon).", "search by a learned potential (OrbMol-v2) plus a model of solvation, 4 runs (13 to 16 atoms): 117 to 195 s each on 16 vCPUs (AMD EPYC, Intel Xeon).", "relaxation of the lowest candidates by B3LYP-D4 in C-PCM water, in PySCF, 2 runs (15 to 16 atoms): 194 to 316 s each on 8 vCPUs (AMD EPYC).", "vibrations by B3LYP-D4 in C-PCM water, in PySCF, 2 runs (15 to 16 atoms): 209 to 334 s each on 16 vCPUs (AMD EPYC, Intel Xeon).", "relaxation of the lowest candidates by B3LYP-D4 in C-PCM water, in PySCF, 3 runs (3 to 13 atoms): 17 to 130 s each on 4 vCPUs (AMD EPYC).", "vibrations by B3LYP-D4 in C-PCM water, in PySCF, 3 runs (3 to 13 atoms): 7 to 184 s each on 4 vCPUs (AMD EPYC, Intel Xeon).", "search by a learned potential (OrbMol-v2) plus a model of solvation, 2 runs (3 to 4 atoms): 10 to 60 s each on 4 vCPUs (AMD EPYC).", "def2-TZVPD single points in PySCF, in four functionals in SMD water, and in ωB97M-V also in C-PCM and a vacuum, 5 runs (3 to 16 atoms): 18 to 306 s each on 4 vCPUs (AMD EPYC, Intel Xeon)."]}